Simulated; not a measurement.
{"formula": "Ca2SnN", "space_group": "Cmcm", "property": "plasma frequency and Fermi velocity", "method": {"name": "r²SCAN", "program": "The DFT code and BoltzTraP2 26.3.1", "known_error": "In our tests on 28 metals, its plasma frequencies missed the measured ones by 13% in the median and were mostly too high, most of all in the magnets Fe and FeSn, at 1.7 and 2.6 times the measured."}, "notes": ["BoltzTraP2 interpolated the bands from 600 irreducible k-points. The sums over the Fermi surface are at 300 K, without spin–orbit coupling. The plasma frequency is Drude's, unscreened. All electrons are taken to have one mean free path λ, which isn't calculated. Correlations that make electrons heavier are left out."], "values": {"plasma_frequency_eV": 4.12, "rms_fermi_velocity_1e5_m_per_s": 9.0, "resistivity_times_mean_free_path_1e-16_ohm_m2": 29.6, "lowest_plasma_frequency_eV": 0.38, "highest_plasma_frequency_eV": 6.49, "resistivity_times_mean_free_path_along_best_axis_1e-16_ohm_m2": 13.1, "resistivity_times_mean_free_path_along_worst_axis_1e-16_ohm_m2": null}, "structure": {"cell": {"a": 3.556, "b": 19.898, "c": 4.902}, "sites": [["Ca", "4c", 0, 0.1196, 0.25], ["Ca", "4c", 0, 0.2815, 0.25], ["Sn", "4c", 0, 0.4574, 0.25], ["N", "4c", 0, 0.6985, 0.25]], "relaxed_in": "r²SCAN", "starting_structure": "a calculated one, made by putting other elements into a structure from the Materials Project or the Crystallography Open Database and relaxing it with the learned potential PET-OMat"}, "ground_state": {"method": "r²SCAN", "program": "dft", "energy_above_hull_meV_per_atom": 13, "magnetic_order": "none"}, "notes_on_the_results": {"notes": ["The plasma frequency is 6.49 eV along a, 2.93 along c and 0.38 along b, with a root mean square of 4.12. On their own k-mesh, these sums have 0.17 states per eV and atom at the Fermi level.", "The resistivity times λ is 13.1 × 10⁻¹⁶ Ω m² along a, 40.6 along c and 2100 along b, with a harmonic mean of 29.6. A product of over 999 isn't given as a value, since it is only rough, and the k-mesh's noise can make it far too low."]}, "run_times": {"this_property": ["r²SCAN single point with band energies (8 atoms, 336 k-points, bands at 96 k-points): 23 s on 4 vCPUs (Intel Xeon).", "r²SCAN single point with band energies, 4 runs (8 atoms, 336 k-points): from 9 s (bands at 239 k-points) to 17 s (bands at 600 k-points) on 16 vCPUs (AMD EPYC), summing to 56 s.", "BoltzTraP2, band interpolation and Boltzmann transport, 3 runs (8 atoms, 3 bands): from 5 s (96 irreducible k-points) to 5 s (600 irreducible k-points) on 4 vCPUs (AMD EPYC), summing to 15 s.", "Together these used 17 vCPU-minutes."]}}